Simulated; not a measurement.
{"formula": "ZnGa2S4", "space_group": "I-4", "property": "relaxed structure and ground state", "method": {"name": "revPBE+D3", "program": "dft", "in_general": "The crystal is relaxed with density functional theory in a plane-wave PAW code, using revPBE+D3, with spin. That is revPBE, a GGA functional, with the D3(BJ) correction for dispersion forces. DFT starts from a learned potential's guess (PET-MAD or PET-OMat) where that lies near the starting structure, and from the starting structure too where the guess goes far. A few collinear magnetic orders are tried wherever a moment survives, and the relaxation keeps the starting symmetry unless such an order lowers it. All this is at 0 K, for perfectly ordered crystals, without zero-point energy, spin–orbit coupling or a Hubbard U."}, "values": {"volume_Å3_per_atom": 20.11, "density_g_per_cm3": 3.93, "formation_energy_eV_per_atom": -0.779, "band_gap_eV": 2.55, "least_direct_gap_eV": 2.55, "magnetic_order": "none"}, "structure": {"cell": {"a": 5.228, "c": 10.298}, "sites": [["Zn", "2a", 0, 0, 0], ["Ga", "2b", 0, 0, 0.5], ["Ga", "2c", 0, 0.5, 0.25], ["S", "8g", 0.2323, 0.2605, 0.6338]], "relaxed_in": "revPBE+D3", "starting_structure": "a calculated one from the Materials Project", "before_relaxation": {"space_group": "I-4", "cell": {"a": 5.309, "c": 10.415}, "sites": [["Zn", "2a", 0, 0, 0], ["Ga", "2b", 0, 0, 0.5], ["Ga", "2c", 0, 0.5, 0.25], ["S", "8g", 0.2409, 0.2506, 0.6301]]}}, "notes_on_the_results": {"notes": ["Relaxed ZnGa₂S₄: space group I-4, 7 atoms in the primitive cell, 20.11 Å³ per atom, 3.93 g/cm³", "Neighbours: Zn has 4 S at 2.33 Å [ZnS₄ tetrahedron]. Ga1 has 4 S at 2.29 Å [GaS₄ tetrahedron]. Ga2 has 4 S at 2.29 Å [GaS₄ tetrahedron, angles 106 to 117°]. S has 2 Ga at 2.29 Å and 1 Zn at 2.33 Å. The shortest Zn–Ga distance is 3.67 Å and Ga–Ga 3.67 Å.", "Formation energy: −0.779 eV per atom, from hcp Zn (space group P6_3/mmc), α-Ga (space group Cmce) and orthorhombic S₈ (space group Fddd).", "Magnetism: no moments survive from a start with parallel spins.", "Band gap (revPBE+D3): 2.55 eV, direct, at Γ."]}, "run_times": {"this_calculation": ["revPBE+D3 single point, 2 runs (7 atoms): 4 s (75 k-points, spin-polarised) and 5 s (245 k-points) on 4 vCPUs (AMD EPYC).", "revPBE+D3 relaxation (7 atoms, 75 k-points, 6 steps): 5 s on 4 vCPUs (AMD EPYC).", "revPBE+D3 single point with band energies, 2 runs (7 atoms, 75 k-points): 4 s (bands at 13 k-points) and 7 s (bands at 80 k-points) on 4 vCPUs (AMD EPYC).", "s-dftd3, D3 dispersion energies at several volumes (7 atoms): 1 s on 4 vCPUs (AMD EPYC).", "Together these used 1.7 vCPU-minutes."]}}